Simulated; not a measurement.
{"formula": "TaV2", "space_group": "Fd-3m", "property": "relaxed structure and ground state", "method": {"name": "revPBE+D3", "program": "dft", "in_general": "The crystal is relaxed with density functional theory in a plane-wave PAW code, using revPBE+D3, with spin. That is revPBE, a GGA functional, with the D3(BJ) correction for dispersion forces. DFT starts from a learned potential's guess (PET-MAD or PET-OMat) where that lies near the starting structure, and from the starting structure too where the guess goes far. A few collinear magnetic orders are tried wherever a moment survives, and the relaxation keeps the starting symmetry unless such an order lowers it. All this is at 0 K, for perfectly ordered crystals, without zero-point energy, spin–orbit coupling or a Hubbard U."}, "values": {"volume_Å3_per_atom": 14.32, "density_g_per_cm3": 10.93, "formation_energy_eV_per_atom": -0.091, "band_gap_eV": 0.0, "magnetic_order": "none"}, "structure": {"origin_choice": 2, "cell": {"a": 7.004}, "sites": [["Ta", "8a", 0.125, 0.125, 0.125], ["V", "16d", 0.5, 0.5, 0.5]], "relaxed_in": "revPBE+D3", "starting_structure": "a measured one from the Crystallography Open Database", "before_relaxation": {"space_group": "Fd-3m", "origin_choice": 2, "cell": {"a": 7.16}, "sites": [["Ta", "8a", 0.125, 0.125, 0.125], ["V", "16d", 0.5, 0.5, 0.5]]}}, "measured": ["Measured at an unlisted temperature: a = 7.160 Å (Vestnik Moskovskogo Universiteta, Khimiya 11, 696, 1970; COD 1527465). The relaxed volume is 6.4% smaller."], "notes_on_the_results": {"notes": ["Relaxed TaV₂: space group Fd-3m, 6 atoms in the primitive cell, 14.32 Å³ per atom, 10.93 g/cm³", "Neighbours: Ta has 12 V at 2.90 Å and 4 Ta at 3.03 Å. V has 6 V at 2.48 Å and 6 Ta at 2.90 Å [icosahedron].", "Formation energy: −0.091 eV per atom, from bcc Ta (space group Im-3m) and bcc V (space group Im-3m).", "Magnetism: no moments. No lower state came from starting with parallel or opposed spins.", "Band gap (revPBE+D3): none, so it is a metal. The density of states at the Fermi level, averaged over about 0.1 eV, is 1.68 per eV per atom."]}, "run_times": {"this_calculation": ["revPBE+D3 single point, 12 runs: from 4 s (6 atoms, 7×7×7 k-mesh, light settings) to 41 s (12 atoms, 256 k-points, spin-polarised, light settings) on 4 vCPUs, summing to 2.2 min.", "revPBE+D3 relaxation (6 atoms, 432 k-points, 5 steps): 5 s on 4 vCPUs (Intel Xeon).", "revPBE+D3 single point with band energies (6 atoms, 8×8×8 k-mesh, bands at 96 k-points): 4 s on 4 vCPUs (AMD EPYC).", "s-dftd3, D3 dispersion energies at several volumes (6 atoms): 1 s on 4 vCPUs (Intel Xeon).", "Together these used 9.7 vCPU-minutes."]}}